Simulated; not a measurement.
{"formula": "Rb2AcScS4", "space_group": "P2/m", "property": "refractive index and optical absorption", "method": {"name": "r²SCAN+rVV10 by independent particles, moved to HSE06's gap, without excitons, local fields, phonons or spin–orbit coupling", "program": "dft", "known_error": "In our tests on 54 crystals with direct gaps over 1.2 eV, it missed the refractive index measured below the gap by 3% on average, while Abbe numbers were about a quarter too high, and absorption near the edge was often only half the measured."}, "notes": ["The onsets share the error of HSE06's gap. In our tests on 150 semiconductors to which it gave 1 to 4 eV, HSE06 missed the measured gap by 0.3 eV on average, and was up to about 1 eV too narrow in ionic ones.", "The remaining notes are on the crystal's structure and ground state.", "The gap in r²SCAN+rVV10 is typically 20 to 30% too narrow, by our tests."], "structure": {"cell": {"a": 7.196, "b": 4.141, "c": 7.971, "beta": 107.31}, "sites": [["Rb", "1a", 0, 0, 0], ["Rb", "1e", 0.5, 0.5, 0], ["Sc", "1f", 0, 0.5, 0.5], ["Ac", "1g", 0.5, 0, 0.5], ["S", "2m", 0.2046, 0, 0.6888], ["S", "2n", 0.2343, 0.5, 0.3006]], "relaxed_in": "r²SCAN+rVV10", "starting_structure": "a calculated one from the Alexandria database"}, "values": {"refractive_index_at_long_wavelengths": 2.17, "electronic_permittivity": 4.7, "refractive_index_at_589_nm": 2.29, "refractive_index_at_589_nm_by_polarisation": {"nearly perpendicular to the ab plane": 2.19, "along b": 2.32, "at 3° from a": 2.34}, "birefringence_at_long_wavelengths": 0.116, "birefringence_at_589_nm": 0.157, "abbe_number": 12, "onset_of_direct_absorption_at_1_per_μm_eV": 3.24, "onset_above_band_gap_eV": 0.22, "onset_of_direct_absorption_at_10_per_μm_eV": 3.6, "direct_absorption_at_589_nm_per_μm": 0, "efficiency_of_an_ideal_solar_cell_0.5_μm_thick_by_direct_absorption_percent": 2.6}, "ground_state": {"method": "r²SCAN+rVV10", "program": "dft", "energy_above_hull_meV_per_atom": 70, "magnetic_order": "none"}, "notes_on_the_results": {"notes": ["Every transition is moved up by 0.69 eV, which makes the least direct gap 3.02 eV, as in HSE06. That is also its band gap.", "The transition across r²SCAN+rVV10's least direct gap, at Γ, is weak: its Kane energy 2|p|²/m is 0.01 eV, as a mean over polarisations. The first transition at that point whose mean Kane energy is 1 eV or more lies 0.85 eV higher.", "Some polarisation reaches 1 per μm at 3.15 eV, and at 3.34 eV all of them do, a spread of 0.19 eV. The first polarisation lies along b and the last along c, 90° apart.", "Up to 10 eV, the mean ε₂, smoothed by 0.1 eV, has peaks of 5.0 at 4.0 eV, 4.7 at 5.1 eV, 4.5 at 6.5 eV and 5.6 at 8.3 eV.", "Sunlight (AM1.5G) offers 1.7 mA/cm² above the band gap of 3.02 eV, of which a film 500 nm thick on a mirror, with no reflection at its front, absorbs 1.1. With only the radiative loss of a perfect absorber with that gap, a film's efficiency would be 2.6%."]}, "run_times": {"this_property": ["HSE06 single point with band energies (8 atoms, 50 k-points, bands at 7 k-points): 32 s on 16 vCPUs (Intel Xeon).", "r²SCAN+rVV10 single point with independent-particle optics, 2 runs (8 atoms, 72 k-points): 38 s (1 k-point for the optics, 33 empty bands) and 6.2 min (58 empty bands, k·p interpolation between the k-points) on 4 vCPUs (Intel Xeon).", "Together these used 36 vCPU-minutes."]}}